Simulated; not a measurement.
{"formula": "Cs2Cu2IrO6", "space_group": "R-3m", "property": "Mössbauer parameters", "of": {"nucleus": "193Ir"}, "method": {"name": "r²SCAN", "program": "dft", "known_error": "These runs use the DFT code's usual PAW data, as the ground state did."}, "notes": ["The hyperfine field rests on the calculated magnetic order, leaves out its orbital and dipolar parts, which can be as large, and isn't given as a value. It has hardly been tested at this nucleus, and may be several times off.", "Spin–orbit coupling is left out, which can move the gradients at and beside Ir. In our tests it moved some heavy elements' by next to nothing, and Bi's in Bi₂Se₃ by over half.", "The gradients are those of the magnetic state, whose order, uneven filling of the orbitals or slight distortion can give a site a gradient or an asymmetry that the structure's symmetry forbids.", "The remaining notes are on the crystal's structure and ground state.", "r²SCAN+U can choose the wrong magnetic order, or give one to a crystal that really has none."], "caution": "The crystal's structure or ground state is in some doubt; see the notes after the results.", "structure": {"cell": {"a": 5.836, "c": 18.475}, "sites": [["Cs", "6c", 0, 0, 0.2122], ["Cu", "6c", 0, 0, 0.3846], ["Ir", "3a", 0, 0, 0], ["O", "18h", 0.1519, 0.8481, 0.0611]], "relaxed_in": "r²SCAN+U (U = 3 eV on Cu)", "starting_structure": "a calculated one from the Alexandria database"}, "values": {"sites": {"Ir": {"isomer_shift_mm_per_s": 0.91, "quadrupole_splitting_mm_per_s": -2.72, "Vzz_1e21_V_per_m2": -17.6, "asymmetry": 0, "Vzz_axis": "along c", "contact_hyperfine_field_T": null}}}, "ground_state": {"method": "r²SCAN+U", "program": "dft", "energy_above_hull_meV_per_atom": 110, "magnetic_order": "antiferromagnetic", "kind_of_order_is_decided_in_this_method": false}, "notes_on_the_results": {"notes": ["The parameters are for atoms at rest. Velocities are for the γ ray of 73 keV. They are calculated without the U, on the structure and in the magnetic order that r²SCAN+U gave. The splitting has the sign of eQVzz, for the ground level's tabulated quadrupole moment Q of +751 mb (Stone, IAEA, INDC(NDS)-0833, 2021).", "At Ir the calculation gives a contact hyperfine field of zero.", "By Löwdin's projections in the DFT code, Ir's d orbitals hold 6.57 electrons, and dxy + dx²−y² − (dxz + dyz)/2 − dz² is −0.14, with z along the axis of Vzz. These counts move charge from anions to cations, so they compare only between sites with like neighbours, and to about 0.03 electron. A positive imbalance makes Vzz more positive, but uneven p orbitals, which aren't counted, often outweigh it.", "The isomer shift is against Ir metal, from the density at the nucleus by a straight line that is fitted to the measured shifts of 7 sites. So few sites make the known error itself unsure, and five of them are complex ions, which we calculated in salts of our own choice.", "The remaining notes are on the crystal's structure and ground state.", "The magnetic order is undecided, since the lowest states are too close to rank with confidence.", "The crystal comes out as a metal with its U, which suits insulators: a U favours moments, and an order of charges or orbitals that would open a gap can be missed.", "Spin–orbit coupling takes the ground state's density of states at the Fermi level from 0.34 to 0.43 per eV per atom."]}, "run_times": {"this_property": ["r²SCAN single point with electric field gradients (11 atoms, 11×11×11 k-mesh, spin-polarised): 6.2 min on 4 vCPUs (Intel Xeon).", "r²SCAN single point with electric field gradients on a coarser k-mesh as a check (11 atoms, 675 k-points, spin-polarised): 4.2 min on 4 vCPUs (Intel Xeon).", "r²SCAN single point (11 atoms, 4×4×4 k-mesh, spin-polarised): 32 s on 4 vCPUs (Intel Xeon).", "r²SCAN single point (11 atoms, 675 k-points, spin-polarised): 47 s on 16 vCPUs (Intel Xeon).", "r²SCAN single point (11 atoms, 675 k-points, spin-polarised): 1.7 min on 16 vCPUs (Intel Xeon).", "Together these used 84 vCPU-minutes."]}}